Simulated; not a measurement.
{"formula": "NaLaMgH6", "space_group": "P3", "property": "Bader charges", "method": {"name": "r²SCAN, with Bader's analysis of the density", "program": "our DFT code", "known_error": "In our tests on over 100 crystals, our DFT code's and VASP's mean charges of an element differed by 0.01 e in the median, and by about 0.3 e at most, in perchlorates, where our DFT code's match a calculation with all the electrons."}, "notes": ["A Bader charge is not an oxidation state: in a salt it's usually smaller, and in an alloy it also counts how the atoms share the space.", "Our own script averages the atoms' charges, and gives any maximum of the density on a bond between two like atoms of a non-metal or metalloid to those atoms.", "The remaining notes are on the crystal's structure and ground state.", "The gap in r²SCAN is typically 20 to 30% too narrow, by our tests."], "values": {"mean_charges_e": {"Na": 0.85, "La": 1.83, "Mg": 1.66, "H": -0.72}, "mean_basin_volumes_Å3": {"Na": 8.9, "La": 20.5, "Mg": 5.8, "H": 10.7}}, "structure": {"cell": {"a": 5.387, "c": 3.968}, "sites": [["Na", "1a", 0, 0, 0], ["La", "1b", "1/3", "2/3", 0.4764], ["Mg", "1c", "2/3", "1/3", 0.7969], ["H", "3d", 0.0463, 0.4586, 0.975], ["H", "3d", 0.3339, 0.2243, 0.5032]], "relaxed_in": "r²SCAN", "starting_structure": "a calculated one, made by putting other elements into a structure from the Materials Project or the Crystallography Open Database and relaxing it with the learned potential PET-OMat"}, "ground_state": {"method": "r²SCAN", "program": "our DFT code", "energy_above_hull_meV_per_atom": 24, "magnetic_order": "none"}, "run_times": {"this_property": ["Our DFT code, r²SCAN single point with Bader charges (9 atoms, 384 k-points): 5 s on 4 vCPUs (AMD EPYC)."]}}